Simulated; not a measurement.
{"formula": "MgRh4Zn2Ge", "space_group": "P4/mmm", "property": "relaxed structure and formation energy", "method": {"name": "r²SCAN", "program": "dft", "known_error": "On alloys and other crystals with few anions or none in our tests, it missed measured formation enthalpies by 0.05 eV per atom and volumes by 1.5% on average. Its competing phases and elements may have used any of our builds. Put on one zero, their energies agreed within 0.13 meV per atom in nine of ten, but about one magnetic run in fifty ended in another state."}, "notes": ["A learned potential took the relaxation's first steps, and DFT finished it. No distortion of lower symmetry was looked for, except any that an order of spins or orbitals brings, so the crystal may be unstable against one.", "The hull is built from a list of measured and predicted phases of these elements, in the same method. Most of those were relaxed by a learned potential and then loosely by DFT, which in a few left the potential's cell as it was.", "In our tests the cohesive energies of 22 transition metals missed by 0.4 eV per atom on average, and a compound carries its elements' errors in proportion.", "The states at the Fermi level are averaged over about 0.1 eV.", "A label such as Zn1 counts that element's sites, in the structure's order.", "The formation energy is relative to hcp Mg, fcc Rh, hcp Zn and diamond Ge.", "Our list of phases has no other structure of this formula, so none was compared."], "structure": {"cell": {"a": 4.245, "c": 6.046}, "sites": [["Mg", "1a", 0, 0, 0], ["Rh", "4i", 0, 0.5, 0.2614], ["Zn", "1b", 0, 0, 0.5], ["Zn", "1c", 0.5, 0.5, 0], ["Ge", "1d", 0.5, 0.5, 0.5]], "relaxed_in": "r²SCAN", "before_relaxation": {"source": "a calculated one from the Open Quantum Materials Database", "space_group": "P4/mmm", "cell": {"a": 4.295, "c": 6.104}, "sites": [["Mg", "1a", 0, 0, 0], ["Rh", "4i", 0, 0.5, 0.2609], ["Zn", "1b", 0, 0, 0.5], ["Zn", "1c", 0.5, 0.5, 0], ["Ge", "1d", 0.5, 0.5, 0.5]]}}, "values": {"formation_energy_eV_per_atom": -0.584, "energy_above_hull_meV_per_atom": 1, "cohesive_energy_eV_per_atom": 4.37, "band_gap_eV": 0.0, "states_at_fermi_level_per_eV_per_atom": 0.28, "unenhanced_sommerfeld_coefficient_mJ_per_K2_per_mol_of_atoms": 0.66, "density_g_per_cm3": 9.75, "volume_Å3_per_atom": 13.62, "magnetic_order": "none", "dimensions_of_bonding": 3, "is_polar": false, "nearest_neighbours_Å": {"Rh–Ge": 2.57, "Rh–Zn": 2.57, "Mg–Rh": 2.65}, "neighbours": {"Mg": "8 Rh at 2.65 Å and 6 Zn (4 at 3.00 and 2 at 3.02 Å)", "Rh": "4 Zn (2 at 2.57 and 2 at 2.65 Å), 2 Ge at 2.57 Å, 2 Mg at 2.65 Å and 5 Rh (1 at 2.89 and 4 at 3.00 Å)", "Zn1": "8 Rh at 2.57 Å, 4 Ge at 3.00 Å and 2 Mg at 3.02 Å", "Zn2": "8 Rh at 2.65 Å, 4 Mg at 3.00 Å and 2 Ge at 3.02 Å", "Ge": "8 Rh at 2.57 Å and 6 Zn (4 at 3.00 and 2 at 3.02 Å)"}, "lowest_mixture_of_other_formulas": [{"formula": "Mg2Rh3Ge", "space_group": "P-3m1", "share_of_atoms": 0.375, "formation_energy_eV_per_atom": -0.659, "structure_is_from": "OQMD"}, {"formula": "Rh6Zn5Ge", "space_group": "Cmmm", "share_of_atoms": 0.375, "formation_energy_eV_per_atom": -0.528, "structure_is_from": "Alexandria"}, {"formula": "Rh4Zn3Ge", "space_group": "R-3m", "share_of_atoms": 0.25, "formation_energy_eV_per_atom": -0.561, "structure_is_by_analogy": true}], "energy_above_that_mixture_meV_per_atom": 1}, "notes_on_the_results": {"notes": ["No lower state came from starting with parallel spins."]}, "run_times": {"relaxation_and_ground_state": ["The learned potential PET-MAD, first guess at the structure, which DFT may not use (8 atoms): 13 s on 4 vCPUs (AMD EPYC).", "r²SCAN single point, 5 runs (8 atoms): from 6 s (294 k-points, light settings) to 12 s (768 k-points) on 4 vCPUs (AMD EPYC), summing to 45 s.", "r²SCAN relaxation (8 atoms, 384 k-points, 6 steps): 14 s on 4 vCPUs (AMD EPYC).", "r²SCAN relaxation (8 atoms, 768 k-points, 4 steps): 9 s on 16 vCPUs (AMD EPYC).", "r²SCAN single point with band energies (8 atoms, 392 k-points, bands at 193 k-points): 14 s on 4 vCPUs (AMD EPYC).", "Together these used 8.1 vCPU-minutes."]}}